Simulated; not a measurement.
{"formula": "La2PdAgSb4", "space_group": "P-4m2", "property": "Bader charges", "method": {"name": "r²SCAN+rVV10, with Bader's analysis of the density", "program": "our DFT code", "known_error": "In our tests on over 100 crystals, our DFT code's and VASP's mean charges of an element differed by 0.01 e in the median, and by about 0.3 e at most, in perchlorates, where our DFT code's match a calculation with all the electrons."}, "notes": ["A Bader charge is not an oxidation state: in a salt it's usually smaller, and in an alloy it also counts how the atoms share the space.", "Our own script averages the atoms' charges, and gives any maximum of the density on a bond between two like atoms of a non-metal or metalloid to those atoms.", "Electrons between the atoms, as in an electride, count as an atom's unless the density has a maximum there.", "The values leave out spin–orbit coupling."], "structure": {"cell": {"a": 4.452, "c": 10.421}, "sites": [["La", "2g", 0, 0.5, 0.2537], ["Pd", "1a", 0, 0, 0], ["Ag", "1b", 0.5, 0.5, 0], ["Sb", "1c", 0.5, 0.5, 0.5], ["Sb", "1d", 0, 0, 0.5], ["Sb", "2g", 0, 0.5, 0.8426]], "relaxed_in": "r²SCAN+rVV10", "starting_structure": "a calculated one from the Open Quantum Materials Database"}, "values": {"mean_charges_e": {"La": 1.51, "Pd": -0.56, "Ag": -0.2, "Sb": -0.56}, "mean_basin_volumes_Å3": {"La": 22.6, "Pd": 20.4, "Ag": 19.0, "Sb": 30.4}}, "ground_state": {"method": "r²SCAN+rVV10", "program": "our DFT code", "energy_above_hull_meV_per_atom": 28, "magnetic_order": "none"}, "run_times": {"this_property": ["Our DFT code, r²SCAN+rVV10 single point with Bader charges (8 atoms, 432 k-points): 39 s on 4 vCPUs (AMD EPYC)."]}}